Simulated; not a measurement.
{"formula": "NaBaIrH6", "space_group": "F-43m", "property": "orbital make-up of the electronic states", "method": {"name": "r²SCAN, with Löwdin's projections of the states", "program": "our DFT code", "known_error": "In our tests on 61 crystals, our DFT code and VASP agreed within 0.05 eV on a centre and 1 point on a share nine times in ten, but another choice of orbitals often changes a share by 10 to 60% of itself, and typically moves a centre by 0.1 eV, or by 0.3 for an early metal's d and 0.7 for a metal's p."}, "notes": ["Our DFT code projects the states on free atoms' orbitals, made orthogonal by Löwdin's method, and our own script averages over energy, so counts and shares are approximate.", "A shell's centre is the mean energy of the middle 80% of its filled states, over all its element's atoms, and its marks are the means around their 10% and 90% points. Its count includes its share of the bonds, so a formally empty shell has one too.", "Energies are from the valence-band top, and states are counted down to −12 eV, or −17 for Ba 5p. A shell may have gaps between its marks, so its centre is a mean and needn't be a level. Weight in a distant band can pull a mark far out, and the centre too.", "The shares of the highest filled and the lowest empty state are means over any states that are degenerate with them. Those within 0.3 eV can differ, since a flatter band nearby can outweigh that state.", "The rest of the states lies in shells that aren't named, such as most elements' outer s, or in no orbital, as between the atoms. Most metals' empty p shells aren't projected on, so their neighbours' counts and shares take in part of that weight.", "The empty d shell of Ba is projected on for the shares, and not for the counts.", "The d shell of Ba is wide enough to take in part of the neighbours' states, so its weight in the filled states can be too high.", "These states are calculated without spin–orbit coupling, which would split Ba 5p and Ir 5d.", "The remaining notes are on the crystal's structure and ground state.", "The gap in r²SCAN is typically 20 to 30% too narrow, by our tests.", "With spin–orbit coupling a gap in r²SCAN is usually too narrow, so it needn't be nearer the real one than the gap without."], "structure": {"cell": {"a": 7.789}, "sites": [["Na", "4a", 0, 0, 0], ["Ba", "4b", 0.5, 0.5, 0.5], ["Ir", "4c", 0.25, 0.25, 0.25], ["H", "24g", 0.0351, 0.25, 0.25]], "relaxed_in": "r²SCAN", "starting_structure": "a calculated one from the Materials Project"}, "values": {"filled_shells": {"Ba 5p": {"electrons_per_atom": 6.0, "centre_eV": -10.93, "lower_mark_eV": -11.1, "upper_mark_eV": -9.8}, "Ir 5d": {"electrons_per_atom": 8.2, "centre_eV": -1.02, "lower_mark_eV": -3.9, "upper_mark_eV": 0.0}, "H 1s": {"electrons_per_atom": 1.3, "centre_eV": -2.11, "lower_mark_eV": -4.8, "upper_mark_eV": -0.8}}, "shares_within_0.3_eV_of_the_valence_band_top_percent": {"Ir 5d": 91, "H 1s": 3, "Ba 5d": 3, "the rest": 3}, "shares_within_0.3_eV_of_the_conduction_band_bottom_percent": {"Ba 5d": 43, "Ir 5d": 29, "H 1s": 19, "the rest": 9}, "shares_of_the_highest_filled_state_percent": {"Ir 5d": 96, "H 1s": 1, "the rest": 3}, "shares_of_the_lowest_empty_state_percent": {"Ba 5d": 40, "Ir 5d": 30, "H 1s": 21, "the rest": 9}}, "ground_state": {"method": "r²SCAN", "program": "our DFT code", "energy_above_hull_meV_per_atom": 0, "magnetic_order": "none"}, "notes_on_the_results": {"notes": ["The highest energy at which Ba 5p holds most of the states is −10.84 eV, and the next band begins 5.05 eV above that."]}, "run_times": {"this_property": ["Our DFT code, r²SCAN single point with density of states, 2 runs (9 atoms, 6×6×6 k-mesh, 13×13×13 k-mesh for the density of states): 14 to 16 s each on 4 vCPUs (AMD EPYC).", "Of these, the runs added for the analysis of the shells (methods run: r²SCAN) used 64 vCPU-seconds.", "Of these, the runs added for the analysis of the band edges (methods run: r²SCAN) used 56 vCPU-seconds.", "A calculation may also rest on runs that weren't added for it."]}}